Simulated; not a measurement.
{"formula": "ScZrNiRu", "space_group": "Pmmm", "property": "optical response and colour of a metal", "method": {"name": "r²SCAN", "program": "dft", "known_error": "In our tests on 21 metals, its reflectance near 633 nm missed the measured one by 4 percentage points in the median, but by 19 to 28 in copper, TiN and AuAl₂, and in an earlier test by 38 in VN."}, "notes": ["The spectrum is that of independent particles, without local fields or spin–orbit coupling. The free electrons' damping isn't calculated, but taken as 0.1 eV. The transitions between bands are smeared by 0.1 eV, and their lifetimes, which would smooth peaks and dips, are left out.", "A reflectance is a flat surface's at normal incidence, and the colour is that of its mirror reflection in daylight. They and ε are means over polarisations. The film is free-standing and has that mean ε, and the sunlight is AM1.5G. The sphere is far smaller than the wavelength, and a value for a range is a mean over photon energy. The dip is the lowest clear local minimum from 390 to 750 nm, and its place is only rough.", "The lowest plasmon is taken as the first energy at which ε₁ rises through zero with an ε₂ under 2, or under 5 if that zero is sharp. The strongest peak of energy loss can lie far higher. Over 8 eV ε₁ often grazes zero, so the plasmon can be many eV wide, and another zero could have counted. Its energy hasn't been tested against measurement."], "structure": {"cell": {"a": 3.225, "b": 4.496, "c": 4.537}, "sites": [["Sc", "1a", 0, 0, 0], ["Zr", "1g", 0, 0.5, 0.5], ["Ni", "1f", 0.5, 0.5, 0], ["Ru", "1d", 0.5, 0, 0.5]], "relaxed_in": "r²SCAN", "starting_structure": "a calculated one from the Alexandria database"}, "values": {"unscreened_plasma_energy_of_free_electrons_eV": 5.27, "polarisation_of_plasmon_and_onset": "none, as they are those of the mean ε", "lowest_plasmon_eV": 13.08, "interband_onset_eV": null, "reflectance_percent": {"450 nm": 47, "550 nm": 45, "633 nm": 48, "650 nm": 48}, "permittivity_at_633_nm": {"ε1": 3.1, "ε2": 17}, "dip_in_reflectance": {"wavelength_nm": 540, "reflectance_percent": 45}, "interband_ε2": {"0.5 eV": 46, "0.75 eV": 25, "1 eV": 23, "1.25 eV": 17, "1.5 eV": 16, "2 eV": 16, "3 eV": 17, "5 eV": 11}, "colour_CIELAB": {"L*": 73, "a*": 3, "b*": -1, "C*": 3}, "sunlight_absorbed_by_an_opaque_piece_percent": 45, "daylight_through_a_10_nm_film_percent": 28, "width_of_hyperbolic_range_eV": 0.0, "absorption_of_a_small_sphere_in_water_um2_per_um3": {"400 to 700 nm": 13, "700 to 1350 nm": 7.2}, "mean_interband_ε2_from_800_to_2500_nm": 23}, "ground_state": {"method": "r²SCAN", "program": "dft", "energy_above_hull_meV_per_atom": 53, "magnetic_order": "none"}, "notes_on_the_results": {"notes": ["The free electrons' plasma energy is 5.27 eV (5.2 along a, 5.3 along b and 5.3 along c). The mean ε₁ first rises through zero at 1.51 eV, but with an ε₂ of 17 that is too damped to count as a plasmon. The lowest zero that is sharp, or has little loss, is the plasmon at 13.08 eV.", "Up to 8 eV, the mean ε₂ of the transitions between bands has a local peak of 18 at 3.8 eV. It is already over 1 at 0.3 eV, the lowest energy that is looked at, so no onset is given. A clear window, in which it stays under 1 just above the plasmon, is looked for only where the plasmon lies under 5 eV.", "At 633 nm, depending on the polarisation, it reflects 47% along a, 51% along b and 46% along c, a contrast of 5 points.", "The absorption of a small sphere of it in water has no strong, clear peak between 0.5 and 5 eV, but rises to 48 μm² per μm³ by 5 eV. The sphere's plasmon needs ε₁ near −3.5 and a small ε₂.", "From 1.44 eV to 1.64 eV, ε₁ is negative for one polarisation and positive for another, and that is the widest of several such stretches. But to count as hyperbolic it has to be larger in size than ε₂ in both, and no such range is 0.05 eV wide. Within that stretch it comes nearest at 1.52 eV, where ε is 0.44 + 19i along a, 2.3 + 17i along b and −1.9 + 14i along c."]}, "run_times": {"this_property": ["r²SCAN single point with independent-particle optics (4 atoms, 882 k-points, 441-point k-mesh for the optics, 72 bands, k·p interpolation between the k-points): 37 s on 4 vCPUs (AMD EPYC)."]}}